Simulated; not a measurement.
{"formula": "TiAgAl", "space_group": "Imma", "property": "electric field gradients and quadrupole couplings", "method": {"name": "r²SCAN", "program": "dft", "known_error": "In our tests on 74 crystals, none a known magnet or with a U, 83 quadrupole couplings lay typically 10% from the measured ones, but small ones can be far off, and in four salts with nearly degenerate d orbitals Fe's Mössbauer splittings were mostly 1.6 to 3 times too large."}, "notes": ["The gradients are for atoms at rest. Vzz is the tensor's principal value of largest size. A coupling is the size of eQVzz/h, for the isotope's tabulated quadrupole moment Q (Stone, IAEA, INDC(NDS)-0833, 2021).", "The gradients are those of the magnetic state, whose order, uneven filling of the orbitals or slight distortion can give a site a gradient or an asymmetry that the structure's symmetry forbids. Where it makes a site's atoms differ, the largest is given. An NQR line leaves out the hyperfine field of that order, which would split it.", "The remaining notes are on the crystal's structure and ground state.", "r²SCAN can give a metal moments that are too large, or that the real one lacks, and can choose the wrong order."], "caution": "Some of these results are doubtful; see the notes after them.", "values": {"sites": {"Ti": {"Vzz_1e21_V_per_m2": -0.56, "asymmetry": 0.98, "isotope": "49Ti", "quadrupole_coupling_size_MHz": 3.37, "highest_NQR_line_MHz": 0.648}, "Ag": {"Vzz_1e21_V_per_m2": -3.81, "asymmetry": 0.94}, "Al": {"Vzz_1e21_V_per_m2": -0.35, "asymmetry": 0.23, "Vzz_axis": "at 49° to its shortest bond (to Ag)", "isotope": "27Al", "quadrupole_coupling_size_MHz": 1.25, "highest_NQR_line_MHz": 0.37}}}, "structure": {"cell": {"a": 5.296, "b": 5.244, "c": 7.241}, "sites": [["Ti", "4e", 0, 0.25, 0.6292], ["Ag", "4c", 0.25, 0.25, 0.25], ["Al", "4a", 0, 0, 0]], "relaxed_in": "r²SCAN", "starting_structure": "a guess, made by putting other elements into a known structure and scaling its cell"}, "ground_state": {"method": "r²SCAN", "program": "dft", "energy_above_hull_meV_per_atom": 114, "magnetic_order": "ferromagnetic"}, "notes_on_the_results": {"notes": ["By Löwdin's projections, Al's p orbital along the axis of Vzz holds 1.00 electrons, and the two across it 0.92 each on average. These counts move charge from anions to cations, so they compare only between sites with like neighbours, and to about 0.03 electron. In our tests an imbalance of under 0.2 electron followed the gradient poorly.", "At Ti and Ag, a coarser mesh of k-points may change the gradient by up to a quarter, or by 0.04 × 10²¹ V/m² where it is small.", "Where the asymmetry is near 1, Vzz's sign and axis say little."]}, "run_times": {"this_property": ["r²SCAN single point with electric field gradients, 2 runs (6 atoms, spin-polarised): 29 s (12×12×12 k-mesh) and 57 s (16×16×16 k-mesh) on 16 vCPUs (AMD EPYC).", "r²SCAN single point (6 atoms, 10×10×10 k-mesh, spin-polarised): 19 s on 16 vCPUs (AMD EPYC).", "Together these used 28 vCPU-minutes."]}}